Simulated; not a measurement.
{"material": "amorphous SiO₂/largely crystalline HfO₂ with an oxide layer of Ga, at 3.6×10¹⁴ cations/cm²", "family": "thinner and thicker dipole layers between amorphous silica and largely crystalline hafnia", "design": {"dopant": "Ga", "codopant": null, "share": 50, "cations": 4}, "added_cations_1e14_per_cm2": {"Ga": 3.63}, "method": "Learned potentials made this structure. NEP89 quenched the two films, and PET-MAD relaxed them, and then, with every mass set to 25 u, melted the middle of the stack at 5000 K, held it at 3200 K for 4.5 ps, cooled it to 1400 K in 9 ps and then to 100 K, and relaxed it. r²SCAN at 500 eV (PAW, Γ point, dipole correction) then relaxed it for up to 12 steps, towards 0.12 eV/Å. Atoms tagged 0 stayed where the potentials put them, and those tagged 2 moved as one body. The undoped stacks' and crystalline oxides' values were calculated beforehand in the DFT code, with the same PAW files. A threshold shift is the vacuum step of a blank, which is the same stack with a layer of HfO₂, less this stack's. The blank's layer has as many cations as this one. What HSE06 adds to the blank is taken from a blank with eight. No cell was tested for whether bonds still join the silica to the hafnia.", "check_against_measurements": "At this dose the method failed its check. With La, Al and Y, mean shifts from the blank were 0.165 V off, where predicting no shift gives 0.166, though the three came out in the measured order. From the stack with no layer, which wasn't the check's zero, they were 0.05 V off. The measured values were interpolated or scaled from other doses, and the other elements and quantities are unchecked at this one. No measured shift was compared for Ga.", "limits": "There is no silicon channel, gate metal or fixed charge, and the layer was put at the interface by hand. The potentials have no explicit long-range electrostatics. PET-MAD's energies favour large dipoles more than r²SCAN's do, so it probably exaggerates differences between layers. The slab's free faces can set its gap. The melt's height is fixed by an assumed volume for each oxide, which the added thickness mostly repeats.", "note": "This is one small glass. Its step scatters from glass to glass by 0.6 to 1.2 V, depending on the layer, so only the mean of many is a prediction. A state's shares are as the DFT code divides it among the atoms, and another division would give other shares.", "zero_of_the_shifts": "The blank only adds HfO₂ to HfO₂, which should shift nothing, yet its vacuum step lies 0.21 ± 0.05 V from that of the stack with no layer, for an unknown cause. So the zero of these shifts is unsure by about that much, and those from the blank were mostly more negative than the measured ones.", "threshold_shift_of_all_cells_V": {"mean": 0.1, "standard_error": 0.074, "cells": 126, "mean_from_the_stack_with_no_layer": 0.311}, "r2SCAN": {"vacuum_step_hafnia_less_silica_eV": -0.653, "slab_gap_eV": 4.104, "highest_filled_state_shares": {"Si": 0.0, "O": 0.95, "Hf": 0.02, "Ga": 0.03}, "lowest_empty_state_shares": {"Si": 0.05, "O": 0.59, "Hf": 0.11, "Ga": 0.25}, "threshold_shift_V": -0.278, "largest_force_left_eV_per_angstrom": 1.542, "dopants": {"Ga": {"effective_coordination_number": 4.09, "oxygen_bond_angstrom": 1.876, "share_of_its_oxygens_on_Si": 0.13, "share_of_its_oxygens_on_Hf": 0.87}}, "Si_O_Si_bridges": 47, "oxygens_on_one_Si": 2, "O_O_bonds": 0}, "structure_from_the_learned_potentials": {"cell_angstrom": [10.5, 10.5, 28.0], "elements": "Si O Si O O Si Si O Si O O O O Si O Si O O O O Si O Si O O Si Si Si O O O O Si O O Si O O O Si O O O Si O Si O O O O O O O Si Si O O O O O O O Si Si Si O Si O O Si O O O Hf O O O Hf Hf O Hf O O O O O O O O O O Hf O O O Hf O O O Hf O O O O O Hf O O O Hf O Hf O Hf Hf O Hf O O O O O Hf Hf O Hf Hf O O O Hf O Hf Hf O O Hf O O O Hf O Hf Hf O Ga O O O Ga Ga O O Ga", "tags": "0000110001101111111110100001111010101101010011010100110011100000000011001221112122121221222111111121221122212212212212111222111122122112212221111111111111", "positions_angstrom": [[4.75, 7.036, 8.831], [2.42, 5.132, 6.085], [0.911, 1.338, 6.35], [9.968, 1.146, 5.581], [8.327, 0.703, 12.157], [7.354, 5.631, 9.537], [4.015, 5.354, 6.463], [6.361, 6.863, 9.041], [9.177, 10.267, 6.014], [10.267, 8.116, 10.068], [5.679, 0.488, 11.945], [8.077, 5.046, 8.184], [1.878, 3.815, 12.629], [4.245, 0.653, 11.189], [6.37, 4.529, 10.33], [0.204, 8.184, 11.642], [3.132, 4.461, 10.429], [9.826, 7.104, 12.446], [4.533, 0.76, 9.593], [2.173, 8.812, 9.436], [1.767, 4.672, 9.567], [4.184, 5.686, 8.072], [2.955, 8.442, 10.804], [8.884, 2.545, 8.296], [4.571, 6.675, 5.675], [6.017, 2.934, 6.438], [1.333, 4.062, 6.679], [6.995, 1.334, 11.562], [1.803, 7.799, 11.771], [9.058, 5.549, 14.013], [4.039, 0.868, 18.757], [9.097, 10.41, 7.654], [0.446, 3.422, 11.894], [2.568, 8.235, 5.694], [3.522, 2.029, 11.646], [8.727, 3.839, 7.323], [10.47, 9.697, 12.173], [7.03, 1.392, 9.948], [7.56, 3.459, 6.233], [8.898, 5.696, 12.292], [10.188, 4.301, 6.685], [6.76, 2.789, 12.36], [1.618, 2.688, 5.844], [0.97, 7.788, 9.047], [1.403, 6.228, 9.289], [9.867, 0.598, 11.655], [4.386, 8.223, 7.771], [0.224, 1.85, 12.199], [6.209, 0.022, 7.69], [9.829, 0.684, 10.052], [0.701, 8.116, 7.512], [10.209, 9.089, 5.494], [0.65, 3.797, 10.338], [3.286, 3.634, 11.816], [6.171, 10.5, 6.06], [0.667, 1.459, 7.95], [8.448, 5.99, 10.675], [6.946, 4.142, 15.217], [4.131, 7.416, 10.31], [5.818, 1.536, 5.598], [7.659, 10.104, 5.484], [1.819, 3.884, 8.2], [4.148, 8.184, 6.148], [5.887, 1.155, 8.8], [1.2, 8.951, 6.208], [4.926, 4.071, 6.045], [9.696, 1.158, 8.54], [5.078, 9.391, 5.559], [9.592, 4.215, 12.174], [6.186, 4.298, 11.917], [1.77, 10.483, 6.22], [5.759, 2.565, 8.009], [4.091, 7.684, 18.076], [4.254, 2.541, 22.092], [0.253, 9.544, 20.503], [6.646, 4.194, 18.805], [4.97, 0.688, 14.645], [5.121, 9.572, 18.41], [6.919, 7.79, 20.989], [0.824, 7.648, 15.335], [4.256, 6.039, 22.091], [3.11, 0.791, 22.514], [9.368, 7.699, 18.56], [5.552, 7.789, 22.461], [6.572, 6.092, 16.936], [0.255, 6.043, 20.503], [5.504, 9.543, 20.505], [4.127, 4.486, 18.379], [0.3, 4.29, 22.458], [8.029, 2.54, 20.7], [8.032, 6.041, 20.698], [6.313, 2.115, 14.799], [6.59, 7.883, 18.864], [1.874, 5.836, 16.973], [3.648, 2.624, 16.886], [5.248, 6.134, 18.446], [8.846, 2.587, 16.988], [1.344, 0.829, 18.925], [8.36, 4.291, 22.511], [0.224, 6.06, 18.333], [5.501, 2.542, 20.505], [3.112, 7.792, 22.513], [4.654, 4.26, 12.486], [1.381, 7.828, 18.73], [0.25, 2.54, 20.5], [9.505, 2.54, 22.088], [3.109, 4.291, 22.516], [7.066, 5.458, 12.69], [5.551, 4.29, 22.461], [9.508, 9.54, 22.092], [6.61, 0.67, 18.8], [9.504, 6.04, 22.088], [0.303, 0.792, 22.46], [7.904, 4.339, 17.216], [1.668, 4.291, 20.987], [2.782, 9.542, 20.701], [2.5, 0.941, 17.329], [5.504, 6.04, 20.504], [6.319, 9.436, 16.717], [1.288, 9.769, 16.859], [1.37, 4.242, 18.92], [8.362, 0.793, 22.516], [4.256, 9.541, 22.09], [6.918, 0.791, 20.99], [6.296, 2.261, 16.813], [10.459, 9.494, 18.361], [7.848, 7.822, 17.175], [9.372, 0.765, 18.596], [2.779, 2.542, 20.702], [2.782, 6.04, 20.701], [5.106, 2.584, 18.386], [5.552, 0.792, 22.462], [1.668, 0.79, 20.986], [2.414, 7.959, 16.528], [9.397, 4.425, 18.619], [8.03, 9.541, 20.707], [1.67, 7.791, 20.987], [3.735, 9.872, 16.848], [8.361, 7.788, 22.515], [0.302, 7.792, 22.459], [6.918, 4.291, 20.987], [8.947, 9.502, 16.873], [7.893, 0.741, 17.128], [10.37, 2.582, 18.426], [1.193, 2.579, 16.926], [4.869, 9.53, 15.361], [3.87, 8.031, 15.121], [7.864, 7.53, 15.065], [7.769, 1.001, 15.07], [9.776, 6.904, 15.004], [7.281, 5.815, 14.635], [9.234, 6.012, 16.698], [3.453, 9.8, 11.519], [2.494, 4.096, 17.394]]}, "structure_after_r2SCAN": {"cell_angstrom": [10.5, 10.5, 28.0], "elements": "Si O Si O O Si Si O Si O O O O Si O Si O O O O Si O Si O O Si Si Si O O O O Si O O Si O O O Si O O O Si O Si O O O O O O O Si Si O O O O O O O Si Si Si O Si O O Si O O O Hf O O O Hf Hf O Hf O O O O O O O O O O Hf O O O Hf O O O Hf O O O O O Hf O O O Hf O Hf O Hf Hf O Hf O O O O O Hf Hf O Hf Hf O O O Hf O Hf Hf O O Hf O O O Hf O Hf Hf O Ga O O O Ga Ga O O Ga", "tags": "0000110001101111111110100001111010101101010011010100110011100000000011001221112122121221222111111121221122212212212212111222111122122112212221111111111111", "positions_angstrom": [[4.75, 7.036, 8.831], [2.42, 5.132, 6.085], [0.911, 1.338, 6.35], [9.968, 1.146, 5.581], [8.141, 0.646, 12.175], [7.254, 5.575, 9.52], [4.015, 5.354, 6.463], [6.361, 6.863, 9.041], [9.177, 10.267, 6.014], [10.309, 8.205, 10.081], [5.438, 0.979, 12.013], [8.077, 5.046, 8.184], [1.768, 3.689, 12.663], [4.128, 0.698, 11.112], [6.131, 4.503, 10.093], [0.285, 8.319, 11.653], [2.971, 4.416, 10.468], [9.994, 7.164, 12.405], [4.515, 0.769, 9.544], [2.216, 8.78, 9.413], [1.638, 4.655, 9.579], [4.184, 5.686, 8.072], [3.018, 8.429, 10.778], [8.884, 2.545, 8.296], [4.571, 6.675, 5.675], [6.017, 2.934, 6.438], [1.333, 4.062, 6.679], [6.903, 1.458, 11.587], [1.858, 7.916, 11.788], [8.133, 6.109, 13.608], [2.663, 1.34, 18.639], [9.097, 10.41, 7.654], [0.285, 3.504, 11.982], [2.568, 8.235, 5.694], [3.011, 1.82, 11.326], [8.727, 3.839, 7.323], [10.434, 9.811, 12.178], [6.985, 1.267, 9.982], [7.56, 3.459, 6.233], [8.957, 5.929, 12.265], [10.188, 4.301, 6.685], [6.94, 3.043, 12.011], [1.618, 2.688, 5.844], [0.97, 7.788, 9.047], [1.322, 6.217, 9.294], [9.686, 0.646, 11.673], [4.386, 8.223, 7.771], [-0.124, 1.981, 12.244], [6.209, 0.022, 7.69], [9.767, 0.722, 10.069], [0.701, 8.116, 7.512], [10.209, 9.089, 5.494], [0.447, 3.904, 10.405], [3.032, 3.386, 11.712], [6.171, 10.5, 6.06], [0.667, 1.459, 7.95], [8.283, 5.916, 10.781], [5.843, 4.605, 15.049], [4.121, 7.34, 10.3], [5.818, 1.536, 5.598], [7.659, 10.104, 5.484], [1.819, 3.884, 8.2], [4.148, 8.184, 6.148], [5.887, 1.155, 8.8], [1.2, 8.951, 6.208], [4.926, 4.071, 6.045], [9.696, 1.158, 8.54], [5.078, 9.391, 5.559], [9.675, 4.489, 12.533], [5.884, 4.258, 11.688], [1.77, 10.483, 6.22], [5.759, 2.565, 8.009], [2.721, 8.146, 17.957], [2.843, 2.992, 21.984], [-1.157, 9.996, 20.396], [5.242, 4.639, 18.701], [3.644, 1.161, 14.436], [3.762, 10.037, 18.292], [5.509, 8.242, 20.881], [-0.496, 8.205, 15.212], [2.846, 6.491, 21.983], [1.7, 1.243, 22.406], [7.956, 8.111, 18.366], [4.142, 8.24, 22.353], [5.246, 6.517, 16.869], [-1.155, 6.494, 20.395], [4.093, 9.994, 20.397], [2.735, 4.96, 18.267], [-1.11, 4.742, 22.35], [6.619, 2.992, 20.592], [6.622, 6.492, 20.59], [4.978, 2.597, 14.684], [5.208, 8.351, 18.744], [0.517, 6.31, 16.861], [2.264, 3.106, 16.774], [3.89, 6.591, 18.346], [7.454, 3.032, 16.92], [-0.052, 1.296, 18.822], [6.95, 4.742, 22.403], [-1.143, 6.493, 18.224], [4.091, 2.993, 20.397], [1.701, 8.243, 22.405], [4.462, 3.657, 12.415], [-0.031, 8.267, 18.647], [-1.16, 2.991, 20.393], [8.095, 2.991, 21.98], [1.699, 4.743, 22.408], [5.977, 5.683, 12.372], [4.141, 4.741, 22.353], [8.098, 9.991, 21.984], [5.233, 1.094, 18.66], [8.094, 6.491, 21.981], [-1.107, 1.243, 22.352], [6.542, 4.812, 17.105], [0.258, 4.742, 20.88], [1.371, 9.993, 20.593], [1.119, 1.406, 17.236], [4.094, 6.492, 20.396], [4.934, 9.813, 16.544], [-0.06, 10.216, 16.801], [-0.012, 4.696, 18.799], [6.952, 1.244, 22.408], [2.845, 9.992, 21.982], [5.508, 1.242, 20.882], [4.888, 2.744, 16.668], [9.071, 9.924, 18.251], [6.441, 8.259, 16.995], [7.992, 1.199, 18.489], [1.368, 2.993, 20.595], [1.372, 6.491, 20.593], [3.721, 3.07, 18.267], [4.141, 1.244, 22.355], [0.258, 1.242, 20.878], [1.077, 8.434, 16.425], [8.005, 4.892, 18.529], [6.62, 9.993, 20.6], [0.26, 8.242, 20.879], [2.393, 10.362, 16.711], [6.951, 8.239, 22.407], [-1.108, 8.244, 22.352], [5.507, 4.742, 20.879], [7.562, 9.947, 16.734], [6.544, 1.197, 17.028], [8.981, 3.032, 18.322], [-0.197, 3.035, 16.825], [3.476, 10.019, 15.201], [2.495, 8.5, 14.99], [6.641, 7.798, 14.867], [6.407, 1.47, 14.948], [8.507, 7.338, 14.974], [6.257, 6.113, 14.152], [7.977, 6.364, 16.509], [3.648, 9.727, 11.468], [1.112, 4.566, 17.264]]}, "run_times": ["melt and quench of 2 cells with the learned potential PET-MAD, 64 runs (154 atoms): 1,950 to 4,652 s each on 4 vCPUs (AMD EPYC, Intel Xeon).", "r²SCAN relaxation, 128 runs (154 atoms): 86 to 663 s each on 16 vCPUs (AMD EPYC, Intel Xeon).", "HSE06 single point, 4 runs (154 atoms): 330 to 685 s each on 16 vCPUs (AMD EPYC, Intel Xeon)."]}